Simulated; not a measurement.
{"layers_of": "P", "formula": "P", "series": "Only the coverage changes.", "face": "η₂-CuAl(001)", "about": "Part of a network of reactions for the thermal atomic layer deposition of CuAl on itself. The slab was cut from the crystal at rev-vdW-DF2's lattice (a = 12.064, b = 4.085, c = 6.914 Å), and is 11.3 Å thick, with its lowest 70% of atoms held and Al and Cu outermost. That cell is monoclinic, with β = 124.9°. In rev-vdW-DF2 it had the lowest surface energy of 43 endings of 6 low-index faces that aren't polar, each in its smallest cell, at chemical potentials midway between those of the film's equilibria with its two neighbouring solids. In rev-vdW-DF2's tests of this slab with Cl, CO and an adatom, a finer k-mesh than the energies' moved an energy of adsorption by up to 0.02 eV (1.6%), a wider cell (where the site was the same) by 0.01 eV (1.1%), and more held layers by 0.05 eV (3.6%), where the percentages are of those energies' mean size. The film is taken to be this form of the crystal, though it may grow in another, or be amorphous.", "method": "Plane-wave PAW DFT in our DFT code. rev-vdW-DF2 made the structures and vibrations, from starts that learned potentials proposed, and r²SCAN+rVV10, optB88-vdW and RPBE are single points on those structures. optB88-vdW is close kin to rev-vdW-DF2, so their agreement shows little. RPBE has no dispersion, so it binds large fragments too weakly, to the slab and to each other. A star marks what is adsorbed. Energies are electronic, with no zero-point energy unless they say so. PET-MAD ran with D3 dispersion. The slab is Al60Cu55, with its lowest 80 atoms held, in a cell of 1.23 nm² by 27.5 Å, with a dipole correction. Its k-mesh is 2×2 shifted for structures and 3×3 shifted for energies, which are extrapolated from a Gaussian smearing of 0.2 eV. Each energy had a search for lower electronic states. rev-vdW-DF2's also tested for a magnet, and the other methods have spin only where it found one. Each layer is the lowest that was found with every copy whole and touching the slab, and with no atom of the slab over about 1.8 Å from its site. It has to repeat with the cell, so an order that doesn't fit is missed. Copies may not come within bonding distance, of about 1.25 single bonds, except by metal, Si or B atoms, or as bare P. Nothing here tests a layer against breaking up, or against a compound of the film.", "known_errors": ["Against 9 binding energies of H, O and small molecules on Ru, Rh and Ir, derived from measurements, the mean absolute error was 0.33 eV (29% of the mean size) in rev-vdW-DF2, 0.49 (43%) in r²SCAN+rVV10, 0.33 (29%) in optB88-vdW and 0.29 (25%) in RPBE. In rev-vdW-DF2, all of them were too strong. RPBE's error is mostly that of NH₃ and two alkanes, which it binds too weakly or not at all. In rev-vdW-DF2, 7 differences between them of over 0.2 eV (0.61 on average) were 25% off, and 100% had the right sign. So rev-vdW-DF2 missed our pass mark (0.2 eV and 25%, with differences under 50% off and 85% right in sign). Trends between faces are barely tested. No measured case had a halogen, a precursor or a large ligand, or was on Mo or a compound.", "Against the 7 densest layers seen in vacuum on Ru and Rh, the mean absolute error was 0.10 of a layer (17% of the mean size) in rev-vdW-DF2, 0.14 (23%) in r²SCAN+rVV10, 0.10 (17%) in optB88-vdW and 0.08 (14%) in RPBE. Ours end where one more molecule binds by under 30 kT, partly at assumed temperatures, and Cl's and Br's were 56% and 31% too dense in rev-vdW-DF2, though slow sticking may limit the measured ones. Against 2 measured falls of binding with coverage on Ru, the mean absolute error was 0.18 eV (41% of the mean size) in rev-vdW-DF2, 0.15 (34%) in r²SCAN+rVV10, 0.18 (40%) in optB88-vdW and 0.07 (16%) in RPBE. So rev-vdW-DF2 met our pass mark (20% in the layers, and 0.2 eV and 50% in the falls). No measured case was of a large ligand, or on Mo or a compound.", "For 42 random fragments and faces, a search twice as long from another seed differed by 0.010 eV a copy on average over 216 counts (4% of their mean change with coverage), and 0.24 at worst, where no atom of the slab had moved by over 0.8 Å. Where one had, it was 0.037 eV a copy on average over 69 counts (11% of their mean change with coverage), and 0.23 at worst.", "In 54 random cases with no spin in the narrower cells, VASP's r²SCAN+rVV10 gave the changes in a copy's mean energy with coverage within 0.011 eV of this program's on average (2.4% of their mean size), and 0.05 eV at worst."], "search": "At each count the learned potential PET-MAD began 64 to 112 relaxations, of ordered and random arrangements and of changes to the lowest. Another learned potential also ranked the lowest, with short anneals. DFT relaxed up to 4 of each count, and a lower one may exist.", "reaction": "PH3(g) → P* + 1.5 H2(g)", "how_to_read": "A further copy's energy is the mean for those added since the row before. Structures have z from the clean slab's highest atom. Only the last listed copy vibrates, with everything else still, and it needn't be a typical one.", "clean_face_in_rev-vdW-DF2": {"sides_Å": [[11.86, 0.0], [-5.73, 10.39]], "repeats_of_its_smallest_cell": 5, "work_function_eV": 4.09, "highest_atoms_Å": "Cu -0.30 7.53 -1.24; Cu -3.82 9.61 -1.24; Cu 3.22 5.45 -1.24; Cu 6.74 3.37 -1.24; Cu 10.25 1.30 -1.24; Cu 7.70 0.99 -1.13; Cu 4.18 3.06 -1.13; Cu 5.49 9.30 -1.13; Cu -2.85 7.22 -1.13; Cu 0.66 5.14 -1.13; Al -1.62 9.31 -0.19; Al 0.59 1.00 -0.19; Al 1.90 7.24 -0.19; Al 5.42 5.16 -0.19; Al 8.94 3.08 -0.19; Cu 0.84 9.46 -0.05; Cu 3.05 1.15 -0.05; Cu 4.36 7.38 -0.05; Cu 7.88 5.30 -0.05; Cu -0.47 3.23 -0.05; Al 5.52 1.32 0.00; Al 2.00 3.39 0.00; Al 3.31 9.63 0.00; Al 6.83 7.55 0.00; Al -1.51 5.47 0.00"}, "layers": [{"copies": 1, "per_nm²": 0.8, "each_further_copy_eV": {"rev-vdW-DF2": -1.37, "r²SCAN+rVV10": -1.37, "optB88-vdW": -1.37, "RPBE": -1.06, "range": "0.31 eV, 24% of their mean size (0.00 eV without RPBE)", "signs": "agree"}, "in_rev-vdW-DF2": {"copies_by_their_bonds": {"P to 3 Al and 2 Cu": 1}, "bonds_to_the_slab_Å": {"P–Al": "2.46 to 2.47", "P–Cu": "2.52 to 2.55"}, "mean_bader_charge_e": -1.47, "work_function_eV": 4.29, "largest_move_of_a_slab_atom_Å": 0.24, "the_last_copy's_wavenumbers_cm-1": "206 215 235", "structure_Å": "P 6.75 3.39 1.18"}}, {"copies": 3, "per_nm²": 2.4, "each_further_copy_eV": {"rev-vdW-DF2": -1.18, "r²SCAN+rVV10": -1.19, "optB88-vdW": -1.19, "RPBE": -0.87, "range": "0.32 eV, 29% of their mean size (0.01 eV without RPBE)", "signs": "agree"}, "mean_of_all_copies_eV": {"rev-vdW-DF2": -1.24, "r²SCAN+rVV10": -1.25, "optB88-vdW": -1.25, "RPBE": -0.93}, "in_rev-vdW-DF2": {"copies_by_their_bonds": {"P to 3 Al and 2 Cu": 3}, "bonds_to_the_slab_Å": {"P–Al": "2.43 to 2.51", "P–Cu": "2.52 to 2.54"}, "to_the_nearest_other_copy_Å": "4.25 to 6.35", "mean_bader_charge_e": -1.45, "work_function_eV": 4.57, "largest_move_of_a_slab_atom_Å": 0.38, "the_last_copy's_wavenumbers_cm-1": "195 221 237", "structure_Å": "P -3.74 9.57 1.19; P 3.25 5.49 1.17; P 10.19 1.34 1.19"}}, {"copies": 5, "per_nm²": 4.1, "each_further_copy_eV": {"rev-vdW-DF2": -1.0, "r²SCAN+rVV10": -1.06, "optB88-vdW": -1.01, "RPBE": -0.71, "range": "0.35 eV, 37% of their mean size (0.06 eV without RPBE)", "signs": "agree"}, "mean_of_all_copies_eV": {"rev-vdW-DF2": -1.14, "r²SCAN+rVV10": -1.17, "optB88-vdW": -1.15, "RPBE": -0.84}, "in_rev-vdW-DF2": {"copies_by_their_bonds": {"P to 3 Al and 2 Cu": 4, "P to 2 Al and 2 Cu": 1}, "bonds_to_the_slab_Å": {"P–Al": "2.31 to 2.51", "P–Cu": "2.43 to 2.69"}, "to_the_nearest_other_copy_Å": "4.00 to 4.29", "mean_bader_charge_e": -1.41, "work_function_eV": 4.93, "largest_move_of_a_slab_atom_Å": 0.69, "the_last_copy_is_bonded": "P to 3 Al and 2 Cu", "the_last_copy's_wavenumbers_cm-1": "184 215 231", "structure_Å": "P -0.15 7.59 1.28; P -2.27 4.19 1.59; P 7.63 0.71 1.38; P -3.95 9.59 1.17; P 4.09 3.08 1.25"}}, {"copies": 6, "per_nm²": 4.9, "each_further_copy_eV": {"rev-vdW-DF2": -0.99, "r²SCAN+rVV10": -1.1, "optB88-vdW": -1.0, "RPBE": -0.69, "range": "0.41 eV, 43% of their mean size (0.11 eV without RPBE)", "signs": "agree"}, "mean_of_all_copies_eV": {"rev-vdW-DF2": -1.12, "r²SCAN+rVV10": -1.16, "optB88-vdW": -1.13, "RPBE": -0.82}, "in_rev-vdW-DF2": {"copies_by_their_bonds": {"P to 3 Al and 2 Cu": 4, "P to 2 Al and 2 Cu": 2}, "bonds_to_the_slab_Å": {"P–Al": "2.31 to 2.49", "P–Cu": "2.42 to 2.68"}, "to_the_nearest_other_copy_Å": "4.00 to 4.01", "mean_bader_charge_e": -1.39, "work_function_eV": 5.09, "largest_move_of_a_slab_atom_Å": 0.67, "the_last_copy_is_bonded": "P to 2 Al and 2 Cu", "the_last_copy's_wavenumbers_cm-1": "159 287 304", "structure_Å": "P -0.14 7.58 1.27; P -2.24 4.18 1.60; P 7.65 0.71 1.36; P -3.85 9.77 1.27; P 3.96 2.89 1.36; P 6.05 6.29 1.60"}}, {"copies": 8, "per_nm²": 6.5, "mean_of_all_copies_eV": {"rev-vdW-DF2": -0.87, "r²SCAN+rVV10": -0.89, "optB88-vdW": -0.88, "RPBE": -0.55}, "in_rev-vdW-DF2": {"copies_by_their_bonds": {"P to 3 Al and 2 Cu": 5, "P to 2 Al and 1 Cu": 2, "P to 2 Al and 2 Cu": 1}, "bonds_to_the_slab_Å": {"P–Al": "2.30 to 2.58", "P–Cu": "2.36 to 2.71"}, "to_the_nearest_other_copy_Å": "2.27 to 4.00", "contacts_of_bonding_length_between_copies": {"P–P": 1}, "mean_bader_charge_e": -1.29, "work_function_eV": 5.1, "largest_move_of_a_slab_atom_Å": 0.88, "the_last_copy_is_bonded": "P to 3 Al and 2 Cu", "the_last_copy's_wavenumbers_cm-1": "209 224 301", "structure_Å": "P 2.04 8.67 1.74; P 0.07 9.79 1.95; P 0.46 5.02 1.37; P 10.40 1.32 1.24; P -3.64 9.69 1.30; P 3.84 2.80 1.46; P 5.86 6.48 1.65; P 7.12 3.27 1.23"}}, {"copies": 9, "per_nm²": 7.3, "mean_of_all_copies_eV": {"rev-vdW-DF2": -0.76, "r²SCAN+rVV10": -0.76, "optB88-vdW": -0.77, "RPBE": -0.43}, "in_rev-vdW-DF2": {"copies_by_their_bonds": {"P to 3 Al and 2 Cu": 4, "P to 2 Al and 1 Cu": 3, "P to 2 Al and 2 Cu": 2}, "bonds_to_the_slab_Å": {"P–Al": "2.29 to 2.62", "P–Cu": "2.35 to 2.77"}, "to_the_nearest_other_copy_Å": "2.28 to 3.95", "contacts_of_bonding_length_between_copies": {"P–P": 2}, "mean_bader_charge_e": -1.18, "work_function_eV": 5.14, "largest_move_of_a_slab_atom_Å": 1.22, "the_last_copy_is_bonded": "P to 3 Al and 2 Cu", "the_last_copy's_wavenumbers_cm-1": "195 246 302", "structure_Å": "P 2.05 8.65 1.77; P 0.10 9.81 2.00; P -0.07 5.23 1.33; P -2.06 6.32 1.63; P 10.46 1.14 1.37; P -3.61 9.68 1.23; P 3.77 2.86 1.37; P 5.79 6.53 1.67; P 7.10 3.27 1.34"}}, {"copies": 10, "per_nm²": 8.1, "mean_of_all_copies_eV": {"rev-vdW-DF2": -0.67, "r²SCAN+rVV10": -0.65, "optB88-vdW": -0.68, "RPBE": -0.33}, "in_rev-vdW-DF2": {"copies_by_their_bonds": {"P to 2 Al and 2 Cu": 3, "P to 3 Al and 2 Cu": 3, "P to 1 Al": 1, "P to 2 Al": 1, "P to 2 Al and 1 Cu": 1, "P to 1 Al and 1 Cu": 1}, "bonds_to_the_slab_Å": {"P–Al": "2.27 to 2.61", "P–Cu": "2.39 to 2.64"}, "to_the_nearest_other_copy_Å": "2.20 to 3.51", "contacts_of_bonding_length_between_copies": {"P–P": 3}, "mean_bader_charge_e": -1.03, "work_function_eV": 5.38, "largest_move_of_a_slab_atom_Å": 1.44, "the_last_copy_is_bonded": "P to 3 Al and 2 Cu", "the_last_copy's_wavenumbers_cm-1": "185 218 242", "structure_Å": "P 2.64 8.43 1.57; P -0.64 10.40 1.68; P 0.75 5.92 2.29; P -1.42 6.36 2.29; P 10.30 1.33 1.26; P -3.74 9.53 1.23; P 3.04 3.15 1.94; P 5.91 6.37 1.62; P 0.87 3.73 2.05; P 6.79 3.38 1.18"}}, {"copies": 13, "per_nm²": 10.6, "mean_of_all_copies_eV": {"rev-vdW-DF2": -0.58, "r²SCAN+rVV10": -0.56, "optB88-vdW": -0.58, "RPBE": -0.21}, "in_rev-vdW-DF2": {"copies_by_their_bonds": {"P to 2 Al and 1 Cu": 4, "P to 3 Al and 2 Cu": 4, "P to 1 Al and 1 Cu": 2, "P to 2 Al": 1, "P to 3 Al": 1, "P to 2 Al and 2 Cu": 1}, "bonds_to_the_slab_Å": {"P–Al": "2.28 to 2.81", "P–Cu": "2.27 to 2.63"}, "to_the_nearest_other_copy_Å": "2.17 to 3.37", "contacts_of_bonding_length_between_copies": {"P–P": 6}, "mean_bader_charge_e": -0.98, "work_function_eV": 5.15, "largest_move_of_a_slab_atom_Å": 1.46, "the_last_copy_is_bonded": "P to 3 Al and 2 Cu", "the_last_copy's_wavenumbers_cm-1": "235 270 303", "structure_Å": "P -1.47 4.04 2.03; P 1.93 4.36 2.42; P 0.33 2.83 2.14; P 3.65 3.10 1.83; P 9.79 0.56 2.38; P 0.23 7.42 0.92; P -4.09 10.10 1.08; P 3.44 7.37 2.30; P 6.92 3.28 1.06; P -0.86 10.32 1.57; P 5.54 6.80 2.05; P 2.49 9.42 2.12; P -3.19 6.70 1.29"}}, {"copies": 15, "per_nm²": 12.2, "mean_of_all_copies_eV": {"rev-vdW-DF2": -0.48, "r²SCAN+rVV10": -0.44, "optB88-vdW": -0.48, "RPBE": -0.11}, "in_rev-vdW-DF2": {"copies_by_their_bonds": {"P to 2 Al and 1 Cu": 4, "P to 1 Al and 1 Cu": 3, "P to 3 Al and 2 Cu": 3, "P to 2 Al": 2, "P to 1 Al": 2, "P to 3 Al": 1}, "bonds_to_the_slab_Å": {"P–Al": "2.32 to 2.89", "P–Cu": "2.25 to 2.65"}, "to_the_nearest_other_copy_Å": "2.18 to 3.13", "contacts_of_bonding_length_between_copies": {"P–P": 10}, "mean_bader_charge_e": -0.76, "work_function_eV": 5.17, "largest_move_of_a_slab_atom_Å": 1.69, "the_last_copy_is_bonded": "P to 2 Al", "the_last_copy's_wavenumbers_cm-1": "191 250 347", "structure_Å": "P -1.64 3.81 1.97; P 1.75 4.43 2.58; P 0.27 2.74 2.14; P 3.03 1.56 2.22; P 3.81 3.59 2.70; P 9.44 0.61 2.32; P 0.31 7.25 0.70; P -4.25 9.74 1.04; P 2.97 7.66 3.02; P 6.99 3.48 1.08; P -0.91 10.71 1.75; P 6.04 6.39 1.77; P 4.87 8.23 2.05; P 2.04 9.54 2.20; P -1.39 7.21 2.07"}}, {"copies": 16, "per_nm²": 13.0, "mean_of_all_copies_eV": {"rev-vdW-DF2": -0.47, "r²SCAN+rVV10": -0.43, "optB88-vdW": -0.45, "RPBE": -0.09}, "in_rev-vdW-DF2": {"copies_by_their_bonds": {"P to 1 Al and 1 Cu": 5, "P to 2 Al and 1 Cu": 3, "P to 2 Al": 2, "P to 3 Al and 2 Cu": 2, "P to 1 Cu": 1, "P to 3 Al and 3 Cu": 1, "P to 3 Al": 1, "P to 1 Al": 1}, "bonds_to_the_slab_Å": {"P–Al": "2.31 to 2.85", "P–Cu": "2.29 to 2.70"}, "to_the_nearest_other_copy_Å": "2.17 to 3.25", "contacts_of_bonding_length_between_copies": {"P–P": 12}, "mean_bader_charge_e": -0.69, "work_function_eV": 4.98, "largest_move_of_a_slab_atom_Å": 1.69, "the_last_copy_is_bonded": "P to 2 Al", "the_last_copy's_wavenumbers_cm-1": "190 295 313", "structure_Å": "P 3.93 7.73 2.20; P 1.46 9.41 2.18; P 5.84 6.66 1.85; P 0.16 4.14 2.35; P 0.31 6.94 0.70; P 8.58 0.70 2.61; P 3.30 4.32 2.35; P -1.21 7.16 2.34; P -3.86 9.73 1.15; P 5.26 0.04 1.79; P 0.60 2.02 2.50; P 6.87 3.42 1.12; P -2.85 5.71 1.95; P 2.82 2.15 2.09; P -1.96 3.69 2.35; P 4.69 9.83 2.51"}}], "denser_layers": "With 17 copies PET-MAD's relaxations left no such layer: one of the slab's atoms left its site (20 starts); a copy rose out of contact with the slab (12 starts). DFT didn't try that count. So the last row is where the search ended, and a real layer may saturate before or after it.", "unevenness": "In rev-vdW-DF2 these counts lie above patches of a thinner and a denser layer: 9 (0.24 eV a cell), 10 (0.54 eV a cell), 15 (0.29 eV a cell). Either the copies gather into islands, or the denser layer rebuilds the face, or the cell or the search missed a lower arrangement.", "whether_the_methods_agree_on_further_copies": {"margin_eV": 0.05, "on_each_member's_sign": {"agree": 4, "disagree": 0}, "on_each_pair's_order": {"agree": 5, "disagree": 0, "too_close_to_tell": 1}}, "doubts": ["Some of these results are doubtful; see the notes after them."], "notes_on_the_results": {"doubts": ["With 8, 9, 10, 13, 15, 16 in the cell, atoms of the slab move by up to 1.7 Å, which the listed structures don't show. So those energies include a lifting of atoms or a rebuilding of the face, which wasn't searched for itself. They can lie several eV a cell above the lowest, so no further copy's energy is listed between such a row and the next."]}, "run_times": ["a search for a fragment's layers with the learned potential PET-MAD (135 atoms): 5,003 s on 16 vCPUs (Intel Xeon).", "anneals by molecular dynamics, and relaxations with a learned potential, and not DFT, 10 runs (116 to 131 atoms): 93 to 147 s each on one shared H100.", "relaxations with a learned potential, and not DFT, 10 runs (116 to 131 atoms): 1 to 2 s each on one shared H100.", "rev-vdW-DF2 relaxation of a slab in our DFT code, 38 runs (115 to 131 atoms): 62 to 498 s each on 16 vCPUs (AMD EPYC, Intel Xeon).", "rev-vdW-DF2 single point on a slab in our DFT code, with a search for lower electronic states, 12 runs (115 to 131 atoms): 61 to 1,282 s each on 16 vCPUs (AMD EPYC, Intel Xeon).", "r²SCAN+rVV10 single point on a slab in our DFT code, with a search for lower electronic states, 11 runs (115 to 131 atoms): 170 to 554 s each on 16 vCPUs (AMD EPYC, Intel Xeon).", "optB88-vdW single point on a slab in our DFT code, with a search for lower electronic states, 11 runs (115 to 131 atoms): 58 to 266 s each on 16 vCPUs (AMD EPYC, Intel Xeon).", "RPBE single point on a slab in our DFT code, with a search for lower electronic states, 11 runs (115 to 131 atoms): 43 to 119 s each on 16 vCPUs (AMD EPYC, Intel Xeon).", "rev-vdW-DF2 force constants of an adsorbate by finite differences in our DFT code, 10 runs (116 to 131 atoms): 106 to 229 s each on 16 vCPUs (AMD EPYC, Intel Xeon)."]}